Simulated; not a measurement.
{"formula": "Mg2NiWO6", "space_group": "R3", "property": "refractive index and optical absorption", "method": {"name": "r²SCAN+U by independent particles, moved to HSE06's gap, without excitons, local fields, phonons or spin–orbit coupling", "program": "dft", "known_error": "We have no test on magnets, and in our tests on 54 other crystals with direct gaps over 1.2 eV, it missed the refractive index measured below the gap by 3% on average."}, "notes": ["In a magnet one shift for all transitions is crude, and those within an ion's own shell, which colour many such crystals, are missing. If p, d or f levels of W form a band edge, spin–orbit coupling mixes them, which can brighten a weak or forbidden transition, though not one that parity forbids.", "Spin–orbit coupling, which is left out, narrows the band gap by an estimated 0.11 eV, and may move the onsets by as much.", "The onsets share the error of HSE06's gap. In our tests on 44 magnetic insulators of 3d metals, HSE06 missed the measured gap, mostly an edge of absorption, by 0.7 eV on average, and was usually too wide.", "The remaining notes are on the crystal's structure and ground state.", "In our tests on oxides of divalent Mn or Ni, the gap in r²SCAN with a U was mostly too narrow, by up to 1.8 eV.", "With spin–orbit coupling a gap in r²SCAN+U is usually too narrow, so it needn't be nearer the real one than the gap without.", "r²SCAN+U can choose the wrong magnetic order, or give one to a crystal that really has none."], "structure": {"cell": {"a": 5.115, "c": 13.802}, "sites": [["Mg", "3a", 0, 0, 0], ["Mg", "3a", 0, 0, 0.5016], ["Ni", "3a", 0, 0, 0.2099], ["W", "3a", 0, 0, 0.7054], ["O", "9b", 0.0322, 0.3341, 0.7731], ["O", "9b", 0.0453, 0.6769, 0.2793]], "relaxed_in": "r²SCAN+U (U = 2.4 eV on Ni and 3 eV on W)", "starting_structure": "a calculated one from the Alexandria database"}, "values": {"refractive_index_at_long_wavelengths": 2.1, "electronic_permittivity": 4.4, "refractive_index_at_589_nm": 2.17, "refractive_index_at_589_nm_by_polarisation": {"across c": 2.16, "along c": 2.17}, "birefringence_at_long_wavelengths": 0.002, "birefringence_at_589_nm": 0.005, "abbe_number": 21, "onset_of_direct_absorption_at_1_per_μm_eV": 4.19, "onset_above_band_gap_eV": 0.06, "onset_of_direct_absorption_at_10_per_μm_eV": 4.37, "direct_absorption_at_589_nm_per_μm": 0, "efficiency_of_an_ideal_solar_cell_0.5_μm_thick_by_direct_absorption_percent": 0.0}, "ground_state": {"method": "r²SCAN+U", "program": "dft", "energy_above_hull_meV_per_atom": 51, "magnetic_order": "antiferromagnetic"}, "notes_on_the_results": {"notes": ["Every transition is moved up by 0.89 eV, which makes the least direct gap 4.19 eV, as in HSE06. The band gap in HSE06 is 4.13 eV, and without phonons nothing is absorbed between the two.", "The transition across r²SCAN+U's least direct gap is weak: its Kane energy 2|p|²/m is 0.08 eV, as a mean over polarisations (0.07 across c and 0.09 along c). The first transition at that point whose mean Kane energy is 1 eV or more lies 2.26 eV higher.", "Up to 11 eV, the mean ε₂, smoothed, has peaks of 4.9 at 5.0 eV, 5.7 at 6.1 eV and 4.1 at 10.4 eV."]}, "run_times": {"this_property": ["HSE06 single point with band energies (20 atoms, 32 k-points, bands at 4 k-points, spin-polarised): 64 s on 16 vCPUs (AMD EPYC).", "r²SCAN+U single point with independent-particle optics, 2 runs (20 atoms, 256 k-points, spin-polarised): 33 s (1 k-point for the optics, 49 empty bands) and 20 min (71 empty bands) on 16 vCPUs (AMD EPYC).", "Together these used 5.6 vCPU-hours."]}}